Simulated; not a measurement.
{"formula": "Mo2Se3S", "space_group": "P3m1", "property": "point defect", "of": {"defect": "F on S's site"}, "method": {"name": "r²SCAN+rVV10 supercell at one k-point, searched from several starting structures in PBEsol, corrected for its size, and set against HSE06's band edges", "program": "VASP 6.6.1, with our DFT code for the band edges and the permittivity, and pydefect 0.10.1 for the correction", "known_error": "Twenty donors' levels were 0.15 eV from measured ones on average, but the seven deeper than 0.1 eV were 0.4 off and the worst 1.4; formation energies were 0.5 eV off for Schottky and Frenkel pairs, nearly all in halides, and a like calculation of neutral oxygen vacancies was 0.8 eV off."}, "notes": ["Charges from +1 to −1 were calculated, in a supercell of 54 atoms whose images lie 9.8 Å apart. There, at one mean-value k-point, away from Γ, VASP relaxed eight defect structures with PBEsol, and then, with r²SCAN+rVV10, the best at each charge that the defect held. A relaxation stops, often at its first step in the second functional, once it is predicted to gain under 4 meV more in the first or 8 meV in the second, and that gain is counted. One that runs out of steps may have up to 50 meV left. The size correction (after Kumagai and Oba) uses a static permittivity of 6.6 to 16.1 by axis.", "F₂ is taken as no richer than at 1000 K and 1 bar, and all else is at 0 K.", "Only the nearest neighbours are listed, so longer bonds may be left out."], "caution": "The crystal's structure or ground state is in some doubt; see the notes after the results.", "structure": {"cell": {"a": 3.271, "c": 12.923}, "sites": [["Mo", "1a", 0, 0, 0], ["Mo", "1b", "1/3", "2/3", 0.4902], ["Se", "1a", 0, 0, 0.361], ["Se", "1a", 0, 0, 0.6193], ["Se", "1b", "1/3", "2/3", 0.8699], ["S", "1b", "1/3", "2/3", 0.117]], "relaxed_in": "r²SCAN+rVV10", "starting_structure": "a calculated one from the Open Quantum Materials Database"}, "values": {"host_band_gap_eV": 1.22, "stable_charges": [1, 0], "transition_levels": [{"charges": "+1/0", "above_valence_band_eV": 0.52, "below_conduction_band_eV": 0.7}], "formation_energy_with_fermi_level_at_valence_band_top_eV": {"+1": 0.98, "0": 1.5, "-1": 2.84}, "formation_energy_with_fermi_level_in_mid_gap_eV": 1.5, "growth_for_these_energies": {"favours_the_defect": "most", "chemical_potentials_from_elements_at_0_K_eV": {"F": -3.47, "S": -1.49}, "in_equilibrium_with": ["the phases into which the crystal would decompose, in its place", "elemental Mo", "solid MoSe₂ from the Materials Project", "solid MoF₃ from the Materials Project"]}, "unpaired_electrons": {"+1": 0, "0": 1}, "capture_of_a_carrier": {"charge_before": 1, "captures": "electron", "zero_phonon_line_eV": 0.7, "relaxation_energy_eV": 0.25, "mean_phonon_energy_meV": 16, "huang_rhys_factor": 15.5, "classical_barrier_to_nonradiative_capture_eV": 0.21, "emission_peak_if_radiative_eV": 0.45, "emission_width_at_300_K_eV": 0.27}}, "ground_state": {"method": "r²SCAN+rVV10", "program": "our DFT code", "energy_above_hull_meV_per_atom": 7, "magnetic_order": "none"}, "notes_on_the_results": {"notes": ["Aligned by the mean electrostatic potential, HSE06's valence-band top lies 0.23 eV below r²SCAN+rVV10's, and its conduction-band bottom 0.12 eV above r²SCAN+rVV10's, whose gap is 0.86 eV with the supercell's settings. Unless it is said below, a deep level stays put while those edges move, so its depth changes by that edge's shift.", "No negative state was found to be stable in the gap (though the crossing (0/−1) lies only 0.12 eV inside the conduction band).", "At a charge of +1, it has 3 Mo at 2.25 Å, where S had 3 Mo at 2.42 Å, and lies 0.3 Å off the site. At a charge of 0, with one unpaired electron and 77% of the atoms' spin on one Mo, it has 2 Mo at 2.17 Å, where S had 3 Mo at 2.42 Å, and lies 0.4 Å off the site.", "These energies put the crystal 7 meV per atom above its competing phases of other formulas, which is within the functional's error, so it is taken as level with them, which narrows the chemical potentials' range or fixes them.", "At a charge of +1 the defect can capture an electron from the conduction-band bottom, which frees 0.70 eV. The atoms then move, by 2.9 amu^½ Å in mass-weighted distance, and give 0.25 eV to phonons, so the emission peaks at 0.45 eV. By the forces that set off that motion, the phonons' mean energy is 16 meV, and so the Huang–Rhys factor is 15. That makes the band 0.15 eV wide at half its height in the cold, and 0.27 eV at 300 K. The two states' parabolas cross 0.21 eV up, which is the classical barrier to capture without light. Any error in HSE06's gap passes into these energies. Stiff modes rule the phonons' mean energy, so the Huang–Rhys factor is a lower bound. In our tests in GaN, this method's emission peaks were 0.15 to 0.9 eV too low.", "The remaining notes are on the crystal's structure and ground state.", "At its size, the gap in r²SCAN+rVV10 is typically 20 to 40% too narrow, by our tests, and can be under half the real one."]}, "run_times": {"this_property": ["Our DFT code, r²SCAN single point, 2 runs (6 atoms): 4 s (98 k-points) and 7 s (432 k-points) on 4 vCPUs (AMD EPYC).", "Our DFT code, r²SCAN single point with band energies, 3 runs (6 atoms, 225 k-points): from 5 s (bands at 12 k-points) to 13 s (bands at 123 k-points) on 4 vCPUs (AMD EPYC), summing to 27 s.", "Our DFT code, HSE06 single point with band energies (6 atoms, 144 k-points, bands at 2 k-points): 42 s on 16 vCPUs (AMD EPYC).", "Our DFT code, HSE06 single point (6 atoms, 144 k-points): 31 s on 16 vCPUs (AMD EPYC).", "Our DFT code, r²SCAN DFPT Γ-point phonons, permittivity and Born charges with their ground state (6 atoms, 225 k-points, 225-point k-mesh for the density and further k-points of its own for the field's response): 28 s on 16 vCPUs (AMD EPYC).", "pydefect, finite-size charge corrections, 14 runs: 2 to 5 s each on 4 vCPUs (AMD EPYC), summing to 35 s.", "Its runs, timed or not, include those on the perfect crystal, and any on an element, but not those behind its hull of competing phases."]}}